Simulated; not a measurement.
{"formula": "LiAgV2O4F4", "space_group": "P2/c", "property": "electronic permittivity and Born charges", "method": {"name": "HSE06 perturbation theory, with the ions held, on the structure from r²SCAN", "program": "dft", "known_error": "In our tests of HSE06 on 19 crystals without moments, the electronic permittivity was typically 2% from the measured one, and at worst 35% too low."}, "notes": ["The indices and the reflectance, at normal incidence, hold well below the gap and above the vibrations, and the polarisability is by Clausius and Mossotti's relation. A single permittivity is a mean over directions, and the single index and the reflectance follow from the mean electronic permittivity. The principal indices are listed lowest first, and the birefringence is their spread.", "Tensors have x along a and y in the plane of a and b, and a Born tensor is that of the atom at its site's listed position, with a row for each direction of the field. An element's sites are numbered in the structure's order.", "The structure's stability wasn't tested in HSE06.", "The remaining notes are on the crystal's structure and ground state.", "r²SCAN puts Cu's and Ag's filled d levels too high, so such a compound's gap is typically 0.8 to 1.5 eV too narrow, and can close."], "structure": {"cell": {"a": 9.859, "b": 5.718, "c": 4.856, "beta": 91.04}, "sites": [["Li", "2e", 0, 0.162, 0.25], ["Ag", "2f", 0.5, 0.1863, 0.25], ["V", "4g", 0.2477, 0.3312, 0.7483], ["O", "4g", 0.3255, 0.4057, 0.4394], ["O", "4g", 0.3514, 0.1404, 0.8755], ["F", "4g", 0.1147, 0.1408, 0.5987], ["F", "4g", 0.1237, 0.3753, 0.0502]], "relaxed_in": "r²SCAN", "starting_structure": "a measured one from the Crystallography Open Database"}, "values": {"electronic_permittivity": 3.9, "refractive_index": 1.97, "principal_refractive_indices": [1.8, 1.98, 2.13], "birefringence": 0.331, "reflectance_below_the_gap": 0.107, "electronic_polarisability_Å3_per_formula_unit": 16.1, "electronic_permittivity_tensor": [[3.26, 0, 0.17], [0, 3.92, 0], [0.17, 0, 4.52]], "born_charges_e": [{"site": "Li", "mean": 1.44, "tensor": [[1.89, 0, 0.04], [0, 1.25, 0], [0.13, 0, 1.2]]}, {"site": "Ag", "mean": 1.16, "tensor": [[1.0, 0, -0.11], [0, 1.27, 0], [-0.27, 0, 1.22]]}, {"site": "V", "mean": 4.59, "tensor": [[3.29, 0.48, 0.06], [0.78, 4.36, -0.35], [0.43, 0.53, 6.11]]}, {"site": "O1", "mean": -2.06, "tensor": [[-0.75, 0.07, 0.27], [-0.03, -1.71, 1.22], [0.6, 1.55, -3.73]]}, {"site": "O2", "mean": -1.3, "tensor": [[-0.9, 0.48, -0.25], [1.0, -1.86, 0.55], [-0.7, 0.45, -1.12]]}, {"site": "F1", "mean": -1.26, "tensor": [[-1.68, -0.8, -0.53], [-0.73, -1.18, -0.37], [-0.55, -0.37, -0.93]]}, {"site": "F2", "mean": -1.27, "tensor": [[-1.4, -0.26, 0.5], [-0.26, -0.87, -0.2], [0.29, -0.37, -1.53]]}]}, "ground_state": {"method": "r²SCAN", "program": "dft", "energy_above_hull_meV_per_atom": 0, "magnetic_order": "none"}, "run_times": {"this_property": ["HSE06 single point (24 atoms, 18 k-points): 13 s on 16 vCPUs (AMD EPYC).", "HSE06 DFPT permittivity and Born charges with their ground state (24 atoms, 18 k-points, further k-points of its own for the field's response): 78 s on 16 vCPUs (AMD EPYC).", "Together these used 24 vCPU-minutes."]}}